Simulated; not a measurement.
{"formula": "Ba3Cu3Sc4O12", "space_group": "I4/mcm", "property": "lattice thermal conductivity", "of": {"temperature_K": 600}, "method": {"name": "the phonons' Boltzmann equation with three-phonon, four-phonon and isotope scattering but none by spins, and wave-like tunnelling between branches, on forces from r²SCAN", "program": "The DFT code, phono3py 4.13 and FourPhonon 1.3, with our own scripts for the force constants", "known_error": "In our test of r²SCAN near 300 K on 7 crystals with such strongly damped phonons, it was typically a factor of 1.4 from the measured value, and mostly too low. None of those was a metal or a magnet, or held hydrogen."}, "notes": ["The crystal is taken as perfectly ordered, and any mixing of its elements on one kind of site, as in a solid solution, would usually lower the conductivity, and greatly if their masses differ widely.", "The conductivity is a mean over directions, for the perfect lattice as it is at 0 K, whether or not that survives to this temperature.", "The force constants were fitted to the forces in 32 randomly displaced supercells, with Born charges found by perturbation theory with PBEsol+U, on the crystal as relaxed in that, with a U of 7 eV on Cu.", "The forces are those of the ferromagnetic state that was calculated, at 0 K. Heat that the spins carry is left out, and so is their scattering of phonons. That scattering would lower the lattice's part, above all where the spins are disordered. In our test at 300 K, MnF₂, MnO and MnTe, and NiO and Fe₂O₃ with a U, came out at 0.7 to 1.4 times their measured conductivities, but Cr₂O₃ at 3.4 times.", "The strongest bonds set the cubic forces' share, which says little of a loosely held atom.", "The carriers' medians are weighted by the heat that each mode carries, and that of the free path needn't be the product of the other two. These medians follow whichever modes still carry the heat, so more scattering can raise them.", "Branches are counted from the lowest at each wavevector.", "The phonons' mesh has 90 wavevectors, and a listed mode's share of the heat is that of all its equivalent wavevectors together. The modes nearest Γ also stand for the longer waves that the mesh misses, so their shares, and those of the lowest frequencies, depend on the mesh. The four-phonon rates are sampled at random, so the lifetime and share of a mode that is scattered mostly that way can be far off.", "Tunnelling between branches is in the conductivity, and is left out of the shares of the heat and of the medians.", "The grains' walls are taken to scatter every phonon. The values by axis within one grain have the bulk crystal's tunnelling.", "An element's sites are numbered in the order in which the structure lists them.", "The heat capacity and the diffusivity too are the vibrations' alone.", "Wavevectors q are in the reciprocal axes of the conventional cell.", "The remaining notes are on the crystal's structure and ground state.", "r²SCAN can choose the wrong magnetic order, or give one to a crystal that really has none."], "caution": "Some of these results are doubtful; see the notes after them.", "values": {"conductivity_W_per_m_K": 1.5, "conductivity_by_axis_W_per_m_K": {"a": 1.4, "b": 1.4, "c": 1.8}, "isotopically_pure_conductivity_W_per_m_K": 1.5, "conductivity_in_100_nm_grains_W_per_m_K": 1.4, "conductivity_by_axis_within_one_100_nm_grain_W_per_m_K": {"a": 1.3, "b": 1.3, "c": 1.6}, "frequency_below_which_heat_is_carried_in_100_nm_grains_cm-1": {"50%": 55, "90%": 350}, "percent_of_heat_by_the_lowest_three_branches_in_100_nm_grains": 52, "lattice_thermal_diffusivity_mm2_per_s": 0.53, "isochoric_heat_capacity_MJ_per_m3_K": 2.9, "heat_carriers": {"median_free_path_nm": 11, "median_speed_km_per_s": 2.6, "median_lifetime_ps": 4.4, "percent_of_heat_capacity_that_carries_half_the_heat": 0.37}, "frequency_below_which_heat_is_carried_cm-1": {"50%": 54, "90%": 334}, "percent_of_heat_by_frequency_cm-1": {"0 to 50": 41, "50 to 100": 24, "100 to 150": 6, "150 to 200": 5, "200 to 250": 4, "250 to 300": 7, "300 to 350": 5, "350 to 400": 3, "400 to 450": 2, "over 450": 3}, "percent_of_heat_by_branch": {"1": 24, "2": 20, "3": 15, "4": 0, "5": 0, "6": 1, "7 to 132": 40}, "modes_that_carry_the_most_heat": [{"branch": 3, "at": "q = (1/3, 0, 0)", "equivalent_wavevectors": 4, "frequency_cm-1": 54, "speed_km_per_s": 4.7, "lifetime_ps": 5.1, "percent_of_heat": 8.6}, {"branch": 1, "at": "q = (1/3, 0, 0)", "equivalent_wavevectors": 4, "frequency_cm-1": 31, "speed_km_per_s": 3.0, "lifetime_ps": 10, "percent_of_heat": 7.3}, {"branch": 3, "at": "q = (0, 0, 1/5)", "equivalent_wavevectors": 2, "frequency_cm-1": 50, "speed_km_per_s": 5.7, "lifetime_ps": 6.2, "percent_of_heat": 6.0}, {"branch": 2, "at": "q = (1/3, 0, 0)", "equivalent_wavevectors": 4, "frequency_cm-1": 34, "speed_km_per_s": 3.2, "lifetime_ps": 7.7, "percent_of_heat": 6.0}, {"branch": 1, "at": "q = (1/3, 0, 1/5)", "equivalent_wavevectors": 8, "frequency_cm-1": 41, "speed_km_per_s": 2.7, "lifetime_ps": 6.0, "percent_of_heat": 5.2}, {"branch": 1, "at": "q = (0, 0, 1/5)", "equivalent_wavevectors": 2, "frequency_cm-1": 27, "speed_km_per_s": 3.3, "lifetime_ps": 15, "percent_of_heat": 4.8}, {"branch": 2, "at": "q = (0, 0, 1/5)", "equivalent_wavevectors": 2, "frequency_cm-1": 27, "speed_km_per_s": 3.3, "lifetime_ps": 15, "percent_of_heat": 4.8}, {"branch": 2, "at": "q = (1/3, 0, 1/5)", "equivalent_wavevectors": 8, "frequency_cm-1": 42, "speed_km_per_s": 2.7, "lifetime_ps": 5.3, "percent_of_heat": 4.8}], "heat_capacity_weighted_anharmonic_linewidth_percent_of_frequency": 5.6, "cubic_forces_at_classical_thermal_displacements_percent_of_harmonic": 22, "four_phonon_percent_of_heat_carrying_phonons_scattering": 19, "tunnelling_percent_of_conductivity": 47}, "structure": {"cell": {"a": 11.912, "c": 8.38}, "sites": [["Ba", "4c", 0, 0, 0], ["Ba", "8h", 0.223, 0.723, 0], ["Cu", "4b", 0, 0.5, 0.25], ["Cu", "8h", 0.3957, 0.8957, 0], ["Sc", "16j", 0.2416, 0, 0.25], ["O", "16i", 0.1277, 0.1277, 0.25], ["O", "16k", 0.0018, 0.264, 0], ["O", "16l", 0.1155, 0.6155, 0.2695]], "relaxed_in": "r²SCAN", "starting_structure": "a calculated one from the Materials Project"}, "ground_state": {"method": "r²SCAN", "program": "dft", "energy_above_hull_meV_per_atom": 0, "magnetic_order": "ferromagnetic", "kind_of_order_is_decided_in_this_method": false}, "notes_on_the_results": {"notes": ["The conductivity would be 14% higher without four-phonon scattering, and unchanged in the relaxation-time approximation.", "Our own correction for the longest sound waves, which phono3py's mesh samples poorly, gives 11% of the conductivity.", "Tunnelling isn't calculated again for the mean values without four-phonon scattering, with one isotope of each element and in grains, but is held at 0.73 W/(m K).", "By the fitted force constants, the lowest optical mode at Γ is 54 cm⁻¹, moving the atoms mostly perpendicular to c, with 73% of its kinetic energy on Ba (73% on Ba2) and 11% on O; and the lowest mode of the waves that double the cell, at q = (1/2, 1/2, 0), is 47 cm⁻¹, moving the atoms mostly perpendicular to c, with 54% of its kinetic energy on Ba (54% on Ba2), 21% on Cu (17% on Cu2), 14% on O and 11% on Sc.", "At 600 K its phonons are strongly damped. Heat then also shifts their frequencies, which is left out, and can change the value by a third or more.", "A separate calculation of its harmonic spectrum, by frozen waves, found no imaginary mode at its own wavevectors.", "The remaining notes are on the crystal's structure and ground state.", "The magnetic order is undecided, since the lowest states are too close to rank with confidence.", "The gap depends on the order: in r²SCAN and on the same k-points, another state, with opposed spins and no net moment, has a gap that is 0.18 eV wider.", "Without a U, the gap in r²SCAN of a compound with moments on an open d shell can be several times too narrow."]}, "run_times": {"this_property": ["Drawing of randomly displaced supercells: 3 s on 4 vCPUs (AMD EPYC).", "r²SCAN single point, 36 runs (spin-polarised): from 62 s (176 atoms, 2 k-points) to 6.5 min (220 atoms, 2×2×2 k-mesh) on 16 vCPUs (AMD EPYC), summing to 1.7 h.", "PBEsol+U single point, 2 runs (44 atoms, 3×3×3 k-mesh, spin-polarised): 32 to 37 s each on 4 vCPUs (AMD EPYC).", "PBEsol+U single point (44 atoms, 96 k-points, spin-polarised): 45 s on 16 vCPUs (AMD EPYC).", "PBEsol+U search for the lowest filling of the orbitals (44 atoms, 2×2×2 k-mesh, spin-polarised, light settings): 39 s on 4 vCPUs (AMD EPYC).", "PBEsol+U relaxation (44 atoms, 3×3×3 k-mesh, spin-polarised, 5 steps): 26 s on 16 vCPUs (AMD EPYC).", "PBEsol+U single point with band energies, 2 runs (44 atoms, 96 k-points, spin-polarised): 33 s (bands at 6 k-points) and 72 s (bands at 25 k-points) on 16 vCPUs (AMD EPYC).", "PBEsol+U DFPT permittivity and Born charges with their ground state (44 atoms, 32 k-points, 192-point k-mesh for the field's response in a reduced basis, spin-polarised): 10 min on 32 vCPUs (AMD EPYC).", "phono3py and FourPhonon, phonon Boltzmann transport with three-phonon scattering and randomly sampled four-phonon processes, after a fit of force constants to given forces (44 atoms, 90 three-phonon q-points): 4.4 min on 16 vCPUs (Intel Xeon).", "Together these used 34 vCPU-hours."]}}